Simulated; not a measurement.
{"formula": "CuSi2P3", "space_group": "Cc", "property": "point defect", "of": {"defect": "interstitial Cu"}, "method": {"name": "r²SCAN supercell at one k-point, searched from several starting structures in PBEsol, corrected for its size, and set against HSE06's band edges", "program": "VASP 6.6.1, with our DFT code for the band edges and the permittivity, and pydefect 0.10.1 for the correction", "known_error": "This sort of defect wasn't checked systematically, but donors' levels deeper than 0.1 eV were 0.4 eV from measured ones on average, and anion vacancies' 0.6 eV; formation energies were 0.5 eV off for Schottky and Frenkel pairs, nearly all in halides, and a like calculation of neutral oxygen vacancies was 0.8 eV off."}, "notes": ["Charges from +3 to −1 were calculated, in a supercell of 48 atoms whose images lie 9.8 Å apart. There, at one mean-value k-point, away from Γ, VASP relaxed nine defect structures with PBEsol, and then, with r²SCAN, the best at each charge that the defect held. A relaxation stops, often at its first step in the second functional, once it is predicted to gain under 4 meV more in the first or 8 meV in the second, and that gain is counted. One that runs out of steps may have up to 50 meV left. The size correction (after Kumagai and Oba) uses a static permittivity of 12.4 to 13.1 by axis, from our DFT code's perturbation theory with r²SCAN. That functional gives this crystal a direct gap of only 0.52 eV, so the permittivity is a rough one, from a coarse k-mesh that avoids the points of high symmetry.", "Where Cu has a partly filled d or f shell, its levels are less sure, since r²SCAN misplaces such a shell."], "structure": {"cell": {"a": 6.383, "b": 11.104, "c": 6.389, "beta": 109.06}, "sites": [["Cu", "4a", 0, 0.0859, 0], ["Si", "4a", 0.0054, 0.249, 0.497], ["Si", "4a", 0.4834, 0.0824, 0.4958], ["P", "4a", 0.1176, 0.0832, 0.3729], ["P", "4a", 0.1245, 0.2526, 0.8769], ["P", "4a", 0.1267, 0.4183, 0.374]], "relaxed_in": "r²SCAN", "starting_structure": "a calculated one from the Alexandria database"}, "values": {"host_band_gap_eV": 0.98, "stable_charges": [1, 0], "transition_levels": [{"charges": "+1/0", "above_valence_band_eV": 0.94, "below_conduction_band_eV": 0.04, "kind": "probably a shallow donor"}], "formation_energy_with_fermi_level_at_valence_band_top_eV": {"+1": 0.97, "0": 1.91}, "formation_energy_with_fermi_level_in_mid_gap_eV": 1.46, "growth_for_these_energies": {"favours_the_defect": "most", "chemical_potentials_from_elements_at_0_K_eV": {"Cu": -0.02}, "in_equilibrium_with": ["solid Cu₄Si from our own calculations", "solid Cu₂P from Alexandria"]}, "opposite_growth": {"chemical_potentials_from_elements_at_0_K_eV": {"Cu": -0.81}, "in_equilibrium_with": ["solid SiP from the Materials Project", "solid SiP₂ from the Materials Project"], "adds_to_formation_energy_eV": 0.79}, "unpaired_electrons": {"+1": 0, "0": 1}}, "ground_state": {"method": "r²SCAN", "program": "our DFT code", "energy_above_hull_meV_per_atom": 0, "magnetic_order": "none"}, "notes_on_the_results": {"notes": ["Aligned by the mean electrostatic potential, HSE06's valence-band top lies 0.39 eV below r²SCAN's, and its conduction-band bottom 0.06 eV above r²SCAN's, whose gap is 0.52 eV with the supercell's settings. Unless it is said below, a deep level stays put while those edges move, so its depth changes by that edge's shift.", "At a charge of 0 the electron has a wide orbital made of the band's own states, so that electron's energy is counted from the conduction-band bottom, and moves with it from r²SCAN to HSE06.", "At a charge of +1, it has 2 Cu at 2.33 Å, 2 Si at 2.44 to 2.52 Å and 6 P at 2.50 to 2.75 Å. At a charge of 0, with one unpaired electron, it has 2 Cu at 2.32 to 2.35 Å, 2 Si at 2.43 to 2.50 Å and 6 P at 2.50 to 2.77 Å.", "From its element at 0 K, whatever else that would form, it costs 0.02 eV less.", "The level (+1/0) is probably shallow, since nearly all of its depth is the correction for the cell's size. Each charge's spin was chosen at a k-point that splits degenerate levels, and in PBEsol unless another came close there, so a higher one may be the true one. Only its likeliest places were calculated, so a lower one may have been missed. Only the nearest neighbours are listed, so longer bonds may be left out.", "The remaining notes are on the crystal's structure and ground state.", "At its size, the gap in r²SCAN is typically 20 to 40% too narrow, by our tests, and can be under half the real one."]}, "run_times": {"this_property": ["Our DFT code, r²SCAN single point (12 atoms, 36 k-points): 8 s on 4 vCPUs (AMD EPYC).", "Our DFT code, HSE06 single point with band energies (12 atoms, 80 k-points, bands at 4 k-points): 1.9 min on 16 vCPUs (AMD EPYC).", "Our DFT code, r²SCAN single point with band energies (12 atoms, 100 k-points, bands at 4 k-points): 13 s on 4 vCPUs (AMD EPYC).", "Our DFT code, r²SCAN DFPT permittivity and Born charges with their ground state (12 atoms, 36 k-points): 66 s on 16 vCPUs (AMD EPYC).", "Our DFT code, r²SCAN DFPT Γ-point phonons with their ground state (12 atoms, 36 k-points): 7.7 min on 16 vCPUs (AMD EPYC).", "pydefect, finite-size charge corrections, 9 runs: 2 s each on 4 vCPUs (AMD EPYC), summing to 18 s.", "Its runs, timed or not, include those on the perfect crystal, and any on an element, but not those behind its hull of competing phases."]}}